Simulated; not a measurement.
{"formula": "La5Rh2Ga5", "space_group": "C2/m", "property": "relaxed structure and formation energy", "method": {"name": "r²SCAN", "program": "dft", "known_error": "On alloys and other crystals with few anions or none in our tests, it missed measured formation enthalpies by 0.05 eV per atom and volumes by 1.5% on average. Its competing phases and elements may have used any of our builds. Put on one zero, their energies agreed within 0.13 meV per atom in nine of ten, but about one magnetic run in fifty ended in another state."}, "notes": ["The hull is built from a list of measured and predicted phases of these elements, in the same method. Most of those were relaxed by a learned potential and then loosely by DFT, which in a few left the potential's cell as it was.", "In our tests the cohesive energies of 22 transition metals missed by 0.4 eV per atom on average, and a compound carries its elements' errors in proportion.", "The states at the Fermi level are averaged over about 0.1 eV.", "A label such as La1 counts that element's sites, in the structure's order.", "The formation energy is relative to double hcp La, fcc Rh and α-Ga.", "Our list of phases has no other structure of this formula, so none was compared."], "values": {"formation_energy_eV_per_atom": -0.696, "energy_above_hull_meV_per_atom": 104, "cohesive_energy_eV_per_atom": 4.42, "band_gap_eV": 0.0, "states_at_fermi_level_per_eV_per_atom": 0.8, "unenhanced_sommerfeld_coefficient_mJ_per_K2_per_mol_of_atoms": 1.89, "density_g_per_cm3": 6.96, "volume_Å3_per_atom": 24.81, "magnetic_order": "none", "dimensions_of_bonding": 3, "is_polar": false, "nearest_neighbours_Å": {"Rh–Ga": 2.56, "La–Rh": 2.59, "Ga–Ga": 2.73, "La–Ga": 3.06}, "neighbours": {"La1": "6 Ga (2 at 3.06 and 4 at 3.32 Å), 4 Rh at 3.31 Å and 2 La at 3.90 Å", "La2": "3 Rh (1 at 2.59 and 2 at 3.28 Å), 7 Ga at 3.24 to 3.39 Å and 5 La at 3.58 to 3.90 Å", "La3": "7 Ga at 3.10 to 3.65 Å, 1 Rh at 3.16 Å and 4 La (1 at 3.58, 2 at 3.67 and 1 at 3.88 Å)", "Rh": "3 Ga (1 at 2.56 and 2 at 2.65 Å) and 6 La (1 at 2.59 and 5 at 3.16 to 3.31 Å)", "Ga1": "4 Ga (2 at 2.73 and 2 at 3.29 Å, the nearest two 180° apart) and 8 La (4 at 3.39 and 4 at 3.65 Å) [distorted cuboctahedron]", "Ga2": "2 Rh at 2.65 Å, 1 Ga at 2.73 Å and 6 La at 3.06 to 3.37 Å", "Ga3": "1 Rh at 2.56 Å, 7 La at 3.21 to 3.34 Å and 1 Ga at 3.29 Å"}, "lowest_mixture_of_other_formulas": [{"formula": "La3Rh2Ga2", "space_group": "Pbcm", "share_of_atoms": 0.583, "formation_energy_eV_per_atom": -0.822, "structure_is_from": "the Materials Project"}, {"formula": "La2Ga3", "space_group": "Cmcm", "share_of_atoms": 0.417, "formation_energy_eV_per_atom": -0.768, "structure_is_from": "Alexandria"}], "energy_above_that_mixture_meV_per_atom": 104}, "structure": {"cell": {"a": 15.32, "b": 4.647, "c": 11.196, "beta": 131.65}, "sites": [["La", "2a", 0, 0, 0], ["La", "4i", 0.1274, 0, 0.4387], ["La", "4i", 0.1853, 0, 0.8332], ["Rh", "4i", 0.3307, 0, 0.726], ["Ga", "2d", 0, 0.5, 0.5], ["Ga", "4i", 0.2614, 0, 0.2929], ["Ga", "4i", 0.4636, 0, 0.1758]], "relaxed_in": "r²SCAN", "before_relaxation": {"source": "a calculated one from the Alexandria database", "space_group": "C2/m", "cell": {"a": 15.412, "b": 4.663, "c": 11.005, "beta": 131.09}, "sites": [["La", "2a", 0, 0, 0], ["La", "4i", 0.1262, 0, 0.4354], ["La", "4i", 0.1855, 0, 0.833], ["Rh", "4i", 0.3348, 0, 0.7335], ["Ga", "2d", 0, 0.5, 0.5], ["Ga", "4i", 0.2602, 0, 0.2934], ["Ga", "4i", 0.46, 0, 0.1732]]}}, "notes_on_the_results": {"notes": ["DFT reaches this structure both by itself and after a learned potential has taken the relaxation's first steps. No distortion of lower symmetry was looked for, except any that an order of spins or orbitals brings, so the crystal may be unstable against one.", "No lower state came from starting with parallel spins."]}, "run_times": {"relaxation_and_ground_state": ["The learned potential PET-MAD, first guess at the structure, which DFT may not use (12 atoms): 15 s on 4 vCPUs (AMD EPYC).", "r²SCAN single point, 3 runs (12 atoms): from 24 s (120 k-points, light settings) to 58 s (40 k-points, spin-polarised) on 4 vCPUs (Intel Xeon), summing to 2.3 min.", "r²SCAN single point, 3 runs (12 atoms): from 20 s (120 k-points, spin-polarised, light settings) to 27 s (375 k-points) on 16 vCPUs (Intel Xeon), summing to 67 s.", "r²SCAN relaxation, 2 runs (12 atoms): 15 s (160 k-points, 7 steps) and 23 s (48 k-points, 6 steps) on 16 vCPUs.", "r²SCAN single point with band energies (12 atoms, 160 k-points, bands at 225 k-points): 29 s on 16 vCPUs (Intel Xeon).", "Together these used 46 vCPU-minutes."]}}